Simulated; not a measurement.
{"formula": "Ce3Pd3Bi4", "space_group": "I-43d", "property": "relaxed structure and ground state", "method": {"name": "rVV10", "program": "VASP 6.6.1", "in_general": "The crystal is relaxed with density functional theory in VASP, a plane-wave PAW code, using rVV10, a nonlocal van der Waals functional, with spin. DFT starts from a learned potential's guess (PET-MAD or PET-OMat) where that lies near the starting structure, and from the starting structure too where the guess goes far. A few collinear magnetic orders are tried wherever a moment survives, and the relaxation keeps the starting symmetry unless such an order lowers it. All this is at 0 K, for perfectly ordered crystals, without zero-point energy, spin–orbit coupling or a Hubbard U. VASP gives the energies, forces and stresses, and our own optimiser moves the atoms and the cell, with the stress corrected for the finite cutoff.", "caveats": ["Spin–orbit coupling, which is left out, may narrow or close this gap. In our tests on 266 insulators with bismuth, pooled over methods from PBE and r²SCAN to hybrids and G₀W₀, it took 0.45 eV off the gap in the median, and up to 1.7."]}, "notes": ["Ce's 4f electrons are in the valence. Functionals often place such levels poorly, and we haven't tested rVV10 on them."], "values": {"volume_Å3_per_atom": 26.23, "density_g_per_cm3": 9.97, "formation_energy_eV_per_atom": -0.756, "band_gap_eV": 0.22, "least_direct_gap_eV": 0.25, "magnetic_order": "none"}, "structure": {"cell": {"a": 10.162}, "sites": [["Ce", "12a", 0.375, 0, 0.25], ["Pd", "12b", 0.875, 0, 0.25], ["Bi", "16c", 0.087, 0.087, 0.087]], "relaxed_in": "rVV10", "starting_structure": "a calculated one from the Materials Project", "before_relaxation": {"space_group": "I-43d", "cell": {"a": 10.017}, "sites": [["Ce", "12a", 0.375, 0, 0.25], ["Pd", "12b", 0.875, 0, 0.25], ["Bi", "16c", 0.0849, 0.0849, 0.0849]]}}, "notes_on_the_results": {"notes": ["Relaxed Ce₃Pd₃Bi₄: space group I-43d, 20 atoms in the primitive cell, 26.23 Å³ per atom, 9.97 g/cm³", "Neighbours: Ce has 4 Pd at 3.11 Å and 8 Bi (4 at 3.48 and 4 at 3.56 Å). Pd has 4 Bi at 2.86 Å and 4 Ce at 3.11 Å. Bi has 3 Pd at 2.86 Å and 6 Ce (3 at 3.48 and 3 at 3.56 Å). The shortest Bi–Bi distance is 3.75 Å.", "Formation energy: −0.756 eV per atom, from fcc Ce (space group Fm-3m), fcc Pd (space group Fm-3m, ferromagnetic in rVV10, unlike the real metal) and rhombohedral Bi (space group R-3m).", "Magnetism: no moments survive from a start with parallel spins.", "Band gap (rVV10): 0.22 eV, indirect, from H to a point near k = (0.61, 0.06, 0). At their nearest, the two edges' k-points lie 0.24 Å⁻¹ apart. The least direct gap is 0.25 eV, at a point near k = (0.8, 0, 0). Spin–orbit coupling, which is left out, may narrow or close this gap. In our tests on 266 insulators with bismuth, pooled over methods from PBE and r²SCAN to hybrids and G₀W₀, it took 0.45 eV off the gap in the median, and up to 1.7. Here k is in the reciprocal axes of the conventional cell."]}, "run_times": {"this_calculation": ["VASP, rVV10 single point, 2 runs (20 atoms): 7.8 min (4×4×4 k-mesh) and 17 min (3×3×3 k-mesh, spin-polarised, light settings) on 32 vCPUs (AMD EPYC).", "The learned potential PET-OMat, finite-difference Hessian to precondition DFT's relaxation (20 atoms): 11 s on 4 vCPUs (AMD EPYC).", "VASP, rVV10 relaxation (20 atoms, 3×3×3 k-mesh, 3 steps): 9.9 min on 32 vCPUs (AMD EPYC).", "VASP, rVV10 single point with band energies (20 atoms, 4×4×4 k-mesh, bands at 35 k-points): 13 min on 32 vCPUs (AMD EPYC).", "Together these used 26 vCPU-hours."]}}